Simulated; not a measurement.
{"material": "amorphous SiO₂/largely crystalline HfO₂ with an oxide layer of 50% La and 50% Nb, at 10.9×10¹⁴ cations/cm²", "family": "thinner and thicker dipole layers between amorphous silica and largely crystalline hafnia", "design": {"dopant": "La", "codopant": "Nb", "share": 50, "cations": 12}, "added_cations_1e14_per_cm2": {"La": 5.44, "Nb": 5.44}, "method": "Learned potentials made this structure. NEP89 quenched the two films, and PET-MAD relaxed them, and then, with every mass set to 25 u, melted the middle of the stack at 5000 K, held it at 3200 K for 4.5 ps, cooled it to 1400 K in 9 ps and then to 100 K, and relaxed it. r²SCAN at 500 eV (PAW, Γ point, dipole correction) then relaxed it for up to 12 steps, towards 0.12 eV/Å. Atoms tagged 0 stayed where the potentials put them, and those tagged 2 moved as one body. The undoped stacks' and crystalline oxides' values were calculated beforehand in the DFT code, with the same PAW files. A threshold shift is the vacuum step of a blank, which is the same stack with a layer of HfO₂, less this stack's. The blank's layer has as many cations as this one. What HSE06 adds to the blank is taken from a blank with eight. No cell was tested for whether bonds still join the silica to the hafnia.", "check_against_measurements": "At this dose the method failed its check. With La, Al and Y, mean shifts from the blank were 0.37 V off, where predicting no shift gives 0.29, though the three came out in the measured order. From the stack with no layer, which wasn't the check's zero, they were 0.20 V off. The measured values were interpolated or scaled from other doses, and the other elements and quantities are unchecked at this one. Measured with La alone, in other stacks: −55 mV for each 10¹⁴/cm² (Suarez-Segovia et al., IEEE Electron Device Letters), and −0.35 V from a cap of unknown dose (Sato et al., VLSI Symposium 2008). No measured shift was compared for Nb.", "limits": "There is no silicon channel, gate metal or fixed charge, and the layer was put at the interface by hand. The potentials have no explicit long-range electrostatics. PET-MAD's energies favour large dipoles more than r²SCAN's do, so it probably exaggerates differences between layers. The slab's free faces can set its gap. The melt's height is fixed by an assumed volume for each oxide, which the added thickness mostly repeats.", "note": "This is one small glass. Its step scatters from glass to glass by 0.6 to 1.2 V, depending on the layer, so only the mean of many is a prediction. A state's shares are as the DFT code divides it among the atoms, and another division would give other shares.", "zero_of_the_shifts": "The blank only adds HfO₂ to HfO₂, which should shift nothing, yet its vacuum step lies 0.41 ± 0.05 V from that of the stack with no layer, for an unknown cause. So the zero of these shifts is unsure by about that much, and those from the blank were mostly more negative than the measured ones.", "threshold_shift_of_all_cells_V": {"mean": -0.447, "standard_error": 0.075, "cells": 128, "mean_from_the_stack_with_no_layer": -0.037}, "r2SCAN": {"vacuum_step_hafnia_less_silica_eV": -1.187, "slab_gap_eV": 3.632, "highest_filled_state_shares": {"Si": 0.0, "O": 0.95, "Hf": 0.05, "La": 0.0, "Nb": 0.0}, "lowest_empty_state_shares": {"Si": 0.0, "O": 0.33, "Hf": 0.01, "La": 0.04, "Nb": 0.61}, "threshold_shift_V": -0.267, "largest_force_left_eV_per_angstrom": 0.285, "dopants": {"La": {"effective_coordination_number": 5.67, "oxygen_bond_angstrom": 2.446, "share_of_its_oxygens_on_Si": 0.44, "share_of_its_oxygens_on_Hf": 0.2}, "Nb": {"effective_coordination_number": 4.62, "oxygen_bond_angstrom": 1.919, "share_of_its_oxygens_on_Si": 0.33, "share_of_its_oxygens_on_Hf": 0.3}}, "Si_O_Si_bridges": 39, "oxygens_on_one_Si": 18, "O_O_bonds": 0}, "structure_from_the_learned_potentials": {"cell_angstrom": [10.5, 10.5, 31.0], "elements": "Si O O O O Si O Si O O O O O O O O Si O O O O Si Si O Si Si Si Si O O O O O O O O O Si O O O Si Si O O O Si O Si Si Si Si O O Si O O O O O O O Si Si O O Si Si O Si O O O O O O O Hf O O O O O O Hf Hf Hf Hf Hf Hf Hf O O Hf Hf Hf Hf Hf Hf Hf Hf Hf Hf O O O O O Hf O O O Hf O O Hf O O O O O O O O O O O O O Hf O O Hf O O O O O Hf O O O O O O La O La O O O O La Nb O O O O O O O O La O Nb Nb O O O La La O Nb Nb O O O O Nb O", "tags": "000001100110010111111111100010001000000110111110011101001001010011111110221112121112121112222121111112212212211121221112221222122211222211122112111111111111111111111111111111111111", "positions_angstrom": [[9.438, 1.567, 7.271], [3.667, 6.087, 7.43], [10.252, 8.343, 5.65], [7.912, 2.169, 7.424], [0.241, 3.894, 8.552], [0.651, 8.219, 12.06], [7.317, 10.142, 11.97], [0.986, 3.529, 7.179], [6.335, 0.138, 7.185], [7.861, 5.03, 12.191], [3.263, 9.127, 14.609], [3.45, 8.221, 8.954], [4.907, 9.695, 5.294], [2.209, 0.81, 13.606], [9.073, 8.654, 8.15], [9.28, 6.08, 14.554], [0.436, 6.271, 14.498], [9.787, 0.171, 10.802], [0.715, 4.854, 10.816], [8.763, 7.966, 18.194], [1.98, 9.126, 12.218], [4.968, 5.647, 10.665], [7.258, 2.367, 14.296], [8.917, 0.085, 18.135], [10.023, 4.752, 9.705], [6.342, 1.71, 7.541], [2.511, 9.424, 8.364], [1.383, 8.343, 5.854], [9.69, 8.88, 12.608], [2.467, 2.821, 7.301], [5.47, 8.047, 7.234], [5.261, 2.635, 6.724], [6.408, 1.002, 13.991], [9.355, 0.16, 6.49], [1.267, 4.969, 6.505], [10.402, 2.577, 6.415], [9.43, 6.233, 8.89], [3.481, 10.419, 5.705], [10.253, 1.352, 8.665], [1.705, 10.3, 9.472], [5.363, 6.739, 9.52], [2.72, 5.62, 6.184], [6.06, 10.211, 13.062], [8.916, 3.705, 10.374], [5.89, 1.825, 9.084], [5.35, 6.087, 12.168], [3.013, 9.971, 13.236], [7.583, 8.795, 5.905], [6.082, 9.27, 6.37], [5.511, 2.813, 10.291], [8.758, 9.622, 11.461], [9.475, 7.755, 9.456], [2.229, 6.995, 5.42], [3.952, 2.628, 10.689], [9.071, 9.065, 6.561], [2.196, 9.582, 5.135], [4.494, 4.678, 17.194], [1.453, 8.596, 7.46], [3.56, 4.339, 5.517], [8.326, 8.304, 10.534], [3.37, 10.364, 7.346], [0.315, 7.911, 10.453], [4.518, 7.212, 8.243], [3.714, 2.834, 6.204], [9.084, 2.728, 18.455], [5.738, 4.378, 9.979], [7.882, 9.363, 18.435], [7.99, 3.516, 11.734], [9.28, 5.392, 17.663], [0.545, 0.854, 9.957], [6.664, 2.59, 11.435], [3.457, 1.497, 5.274], [0.294, 9.838, 23.838], [3.798, 2.064, 24.046], [0.326, 0.604, 16.134], [6.526, 9.622, 17.683], [3.817, 0.993, 20.164], [7.297, 0.592, 25.427], [0.272, 8.811, 20.228], [7.292, 9.838, 23.84], [5.532, 0.745, 21.994], [5.45, 5.998, 21.861], [1.961, 3.472, 22.158], [5.544, 6.999, 25.858], [7.241, 4.927, 21.74], [3.796, 0.59, 25.426], [9.012, 2.195, 20.51], [7.288, 10.181, 21.766], [1.967, 7.556, 20.439], [2.045, 8.429, 24.323], [9.045, 3.182, 24.342], [9.043, 4.556, 25.812], [2.046, 1.742, 25.862], [9.102, 7.467, 20.464], [5.545, 8.429, 24.322], [0.299, 10.157, 21.739], [2.111, 2.168, 20.488], [5.501, 2.217, 20.485], [5.409, 7.413, 20.398], [3.716, 4.849, 21.749], [3.812, 10.114, 21.731], [7.294, 5.849, 25.437], [3.794, 5.849, 25.437], [5.684, 8.688, 22.076], [9.044, 6.998, 25.858], [5.543, 9.803, 25.79], [3.615, 6.922, 16.119], [2.043, 4.556, 25.811], [5.546, 3.181, 24.343], [3.668, 6.18, 20.041], [2.01, 8.722, 22.172], [3.783, 3.505, 20.314], [0.294, 5.848, 25.436], [8.354, 8.688, 15.607], [3.793, 4.589, 23.858], [0.296, 0.592, 25.426], [9.038, 0.727, 22.018], [3.299, 2.716, 15.732], [0.254, 6.287, 20.094], [0.294, 4.59, 23.856], [5.544, 4.557, 25.811], [7.295, 4.591, 23.856], [7.513, 9.021, 20.026], [0.295, 2.067, 24.047], [9.048, 9.801, 25.791], [2.044, 6.998, 25.856], [1.221, 2.078, 10.772], [3.795, 7.312, 24.041], [0.294, 7.312, 24.039], [9.045, 8.428, 24.323], [9.05, 3.476, 22.1], [7.287, 1.158, 20.262], [2.047, 3.181, 24.343], [9.046, 1.741, 25.864], [7.294, 7.312, 24.04], [7.297, 2.067, 24.048], [3.791, 8.705, 20.311], [7.154, 3.709, 20.137], [0.295, 4.925, 21.735], [5.548, 1.741, 25.865], [2.046, 9.804, 25.791], [9.031, 5.997, 21.93], [8.997, 8.671, 22.145], [3.79, 9.837, 23.838], [0.819, 6.948, 13.052], [1.834, 9.153, 16.444], [2.63, 3.711, 12.882], [4.153, 4.675, 14.754], [5.286, 7.008, 18.31], [0.427, 7.355, 15.777], [2.286, 7.716, 18.335], [1.814, 5.08, 17.916], [6.745, 4.765, 17.994], [3.521, 6.228, 17.854], [7.071, 6.409, 16.162], [6.265, 3.576, 14.671], [8.437, 2.689, 13.143], [1.366, 5.004, 14.762], [7.276, 6.374, 20.12], [0.363, 3.693, 20.049], [0.152, 3.118, 16.623], [3.744, 0.136, 17.018], [1.191, 2.541, 14.48], [3.376, 5.24, 10.594], [3.757, 1.938, 17.417], [2.345, 3.703, 11.104], [0.274, 1.164, 20.271], [2.01, 6.035, 21.925], [5.575, 3.472, 22.194], [7.447, 6.937, 12.966], [5.424, 8.615, 16.072], [2.203, 2.238, 18.384], [8.824, 7.137, 16.272], [9.428, 1.496, 16.955], [2.078, 0.728, 21.966], [4.508, 10.282, 12.536], [5.386, 2.392, 18.309], [8.182, 1.947, 15.639], [0.181, 4.275, 18.135], [6.172, 8.819, 13.879]]}, "structure_after_r2SCAN": {"cell_angstrom": [10.5, 10.5, 31.0], "elements": "Si O O O O Si O Si O O O O O O O O Si O O O O Si Si O Si Si Si Si O O O O O O O O O Si O O O Si Si O O O Si O Si Si Si Si O O Si O O O O O O O Si Si O O Si Si O Si O O O O O O O Hf O O O O O O Hf Hf Hf Hf Hf Hf Hf O O Hf Hf Hf Hf Hf Hf Hf Hf Hf Hf O O O O O Hf O O O Hf O O Hf O O O O O O O O O O O O O Hf O O Hf O O O O O Hf O O O O O O La O La O O O O La Nb O O O O O O O O La O Nb Nb O O O La La O Nb Nb O O O O Nb O", "tags": "000001100110010111111111100010001000000110111110011101001001010011111110221112121112121112222121111112212212211121221112221222122211222211122112111111111111111111111111111111111111", "positions_angstrom": [[9.438, 1.567, 7.271], [3.667, 6.087, 7.43], [10.252, 8.343, 5.65], [7.912, 2.169, 7.424], [0.241, 3.894, 8.552], [0.727, 8.255, 11.895], [7.422, 10.291, 11.848], [0.986, 3.529, 7.179], [6.335, 0.138, 7.185], [7.698, 5.138, 11.846], [3.301, 9.327, 14.274], [3.45, 8.221, 8.954], [4.907, 9.695, 5.294], [2.273, 0.944, 13.172], [9.073, 8.654, 8.15], [9.299, 6.055, 14.191], [0.429, 6.268, 14.217], [9.854, 0.176, 10.789], [0.586, 4.89, 10.806], [8.618, 8.127, 17.766], [2.048, 9.172, 11.945], [4.866, 5.625, 10.58], [7.122, 2.474, 14.069], [9.061, 0.188, 17.809], [9.944, 4.759, 9.658], [6.342, 1.71, 7.541], [2.511, 9.424, 8.364], [1.383, 8.343, 5.854], [9.808, 8.901, 12.538], [2.467, 2.821, 7.301], [5.47, 8.047, 7.234], [5.261, 2.635, 6.724], [6.265, 1.124, 13.754], [9.355, 0.16, 6.49], [1.267, 4.969, 6.505], [10.402, 2.577, 6.415], [9.43, 6.233, 8.89], [3.481, 10.419, 5.705], [10.253, 1.352, 8.665], [1.741, 10.35, 9.445], [5.369, 6.774, 9.538], [2.72, 5.62, 6.184], [6.068, 10.315, 12.792], [8.831, 3.666, 10.226], [5.893, 1.796, 9.075], [5.099, 5.921, 12.161], [3.074, 10.097, 12.867], [7.583, 8.795, 5.905], [6.082, 9.27, 6.37], [5.399, 2.83, 10.189], [8.827, 9.628, 11.429], [9.469, 7.752, 9.434], [2.229, 6.995, 5.42], [3.825, 2.645, 10.465], [9.071, 9.065, 6.561], [2.196, 9.582, 5.135], [4.559, 4.988, 16.779], [1.453, 8.596, 7.46], [3.56, 4.339, 5.517], [8.357, 8.305, 10.538], [3.37, 10.364, 7.346], [0.353, 7.94, 10.318], [4.518, 7.212, 8.243], [3.714, 2.834, 6.204], [8.968, 2.882, 17.96], [5.632, 4.384, 9.836], [7.851, 9.601, 17.953], [7.865, 3.592, 11.553], [9.291, 5.487, 17.185], [0.565, 0.867, 9.938], [6.502, 2.678, 11.391], [3.457, 1.497, 5.274], [0.135, 10.144, 23.311], [3.64, 2.37, 23.519], [0.227, 0.713, 15.561], [6.655, 10.041, 17.048], [3.643, 1.277, 19.567], [7.138, 0.898, 24.9], [0.137, 9.083, 19.72], [7.134, 10.144, 23.312], [5.356, 1.047, 21.446], [5.296, 6.283, 21.384], [1.812, 3.768, 21.654], [5.386, 7.305, 25.33], [7.09, 5.208, 21.18], [3.638, 0.896, 24.898], [8.861, 2.46, 20.027], [7.129, 10.473, 21.238], [1.819, 7.831, 19.914], [1.886, 8.735, 23.795], [8.887, 3.488, 23.815], [8.885, 4.862, 25.284], [1.888, 2.048, 25.335], [8.952, 7.715, 20.0], [5.387, 8.735, 23.795], [0.149, 10.427, 21.22], [1.942, 2.453, 20.021], [5.359, 2.51, 19.963], [5.296, 7.706, 19.912], [3.589, 5.132, 21.223], [3.652, 10.4, 21.194], [7.136, 6.155, 24.91], [3.636, 6.155, 24.909], [5.531, 8.996, 21.561], [8.886, 7.304, 25.33], [5.385, 10.109, 25.262], [3.465, 7.08, 15.646], [1.884, 4.862, 25.284], [5.388, 3.487, 23.816], [3.583, 6.443, 19.528], [1.856, 9.017, 21.653], [3.626, 3.772, 19.786], [0.136, 6.154, 24.908], [8.56, 8.791, 15.16], [3.634, 4.895, 23.33], [0.137, 0.898, 24.898], [8.873, 1.014, 21.515], [3.194, 2.825, 15.435], [0.11, 6.566, 19.62], [0.135, 4.896, 23.328], [5.386, 4.863, 25.284], [7.137, 4.897, 23.329], [7.349, 9.305, 19.503], [0.137, 2.373, 23.52], [8.889, 10.107, 25.263], [1.885, 7.304, 25.328], [1.153, 2.128, 10.754], [3.637, 7.618, 23.513], [0.136, 7.618, 23.512], [8.887, 8.734, 23.795], [8.879, 3.769, 21.577], [7.137, 1.429, 19.739], [1.888, 3.487, 23.815], [8.888, 2.047, 25.337], [7.136, 7.618, 23.512], [7.138, 2.373, 23.521], [3.638, 8.981, 19.811], [6.985, 3.983, 19.547], [0.159, 5.222, 21.223], [5.389, 2.047, 25.337], [1.888, 10.11, 25.263], [8.897, 6.271, 21.463], [8.843, 8.976, 21.631], [3.632, 10.143, 23.31], [0.981, 6.985, 12.855], [1.657, 9.244, 15.968], [2.653, 3.83, 12.624], [3.949, 4.933, 14.36], [5.081, 7.555, 17.816], [0.381, 7.327, 15.49], [2.154, 7.93, 17.844], [1.789, 5.276, 17.473], [6.822, 4.316, 17.049], [3.51, 6.462, 17.422], [7.064, 6.547, 15.557], [6.228, 3.726, 14.549], [8.341, 2.826, 12.98], [1.373, 5.016, 14.502], [7.135, 6.715, 19.721], [0.218, 3.952, 19.562], [0.045, 3.184, 16.125], [3.508, 0.236, 16.699], [1.098, 2.576, 14.018], [3.272, 5.303, 10.319], [3.53, 2.032, 17.088], [2.264, 3.78, 10.881], [0.128, 1.438, 19.806], [1.892, 6.318, 21.397], [5.433, 3.76, 21.657], [7.313, 6.884, 12.99], [5.234, 8.933, 15.767], [1.897, 2.515, 17.922], [8.807, 7.244, 15.927], [9.402, 1.574, 16.552], [1.945, 1.016, 21.467], [4.561, 10.362, 12.146], [5.247, 2.546, 17.77], [7.967, 2.074, 15.456], [0.214, 4.381, 17.625], [6.144, 8.925, 13.605]]}, "run_times": ["melt and quench of 2 cells with the learned potential PET-MAD, 64 runs (180 atoms): 2,250 to 5,180 s each on 4 vCPUs (AMD EPYC, Intel Xeon).", "r²SCAN relaxation, 128 runs (180 atoms): 137 to 967 s each on 16 vCPUs (AMD EPYC, Intel Xeon).", "HSE06 single point, 4 runs (180 atoms): 591 to 1,078 s each on 16 vCPUs (AMD EPYC, Intel Xeon)."]}